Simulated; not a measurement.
{"formula": "Ag2CuBr6", "space_group": "P2_1/c", "property": "relaxed structure and formation energy", "method": {"name": "r²SCAN+U+rVV10 (U = 3 eV on Cu)", "program": "dft", "known_error": "On oxides, oxysalts and halides of mono- and divalent Cu in our tests, each left out of the fit of its elements' energies, it missed measured formation enthalpies by 0.02 eV per atom on average. Its competing phases and elements may have used any of our builds. Put on one zero, their energies agreed within 0.13 meV per atom in nine of ten, but about one magnetic run in fifty ended in another state."}, "notes": ["A learned potential took the relaxation's first steps, and DFT finished it. No distortion of lower symmetry was looked for, except any that an order of spins or orbitals brings, so the crystal may be unstable against one.", "The hull is built from a list of measured and predicted phases of these elements, in the same method. Most of those were relaxed by a learned potential and then loosely by DFT, which in a few left the potential's cell as it was.", "The energies of the metals with a U, and of O₂, F₂ and Cl₂, each have a shift that is fitted to measured formation enthalpies.", "A label such as Br1 counts that element's sites, in the structure's order.", "The formation energy is relative to fcc Ag, Cu's fitted energy and solid Br₂.", "Our list of phases has no other structure of this formula, so none was compared.", "r²SCAN+U+rVV10 can choose the wrong magnetic order, or give one to a crystal that really has none."], "caution": "Some of these results are doubtful; see the notes after them.", "values": {"formation_energy_eV_per_atom": -0.338, "energy_above_hull_meV_per_atom": 19, "band_gap_eV": 0.0, "states_at_fermi_level_per_eV_per_atom": 0.06, "unenhanced_sommerfeld_coefficient_mJ_per_K2_per_mol_of_atoms": 0.15, "density_g_per_cm3": 5.27, "volume_Å3_per_atom": 26.58, "magnetic_order": "antiferromagnetic", "kind_of_order_is_decided_in_this_method": true, "net_moment_μB_per_formula_unit": 0.0, "dimensions_of_bonding": 3, "is_polar": false, "nearest_neighbours_Å": {"Cu–Br": 2.41, "Ag–Br": 2.55}, "neighbours": {"Ag": "5 Br (4 at 2.55 to 2.60 and 1 at 3.14 Å) [AgBr₅ square pyramid]", "Cu": "6 Br (2 at 2.41, 2 at 2.42 and 2 at 3.15 Å)", "Br1": "1 Cu at 2.42 Å and 1 Ag at 2.57 Å (Cu–Br–Ag 93°)", "Br2": "1 Cu at 2.41 Å and 2 Ag at 2.60 and 3.14 Å", "Br3": "2 Ag at 2.55 and 2.58 Å (144° apart) and 1 Cu at 3.15 Å"}, "shortest_distances_of_other_pairs_Å": {"Ag–Cu": 3.62}, "lowest_mixture_of_other_formulas": [{"formula": "Ag3Br4", "space_group": "C2/m", "share_of_atoms": 0.518, "formation_energy_eV_per_atom": -0.397, "structure_is_by_analogy": true}, {"formula": "CuBr2", "space_group": "C2/m", "share_of_atoms": 0.333, "formation_energy_eV_per_atom": -0.451, "structure_is_from": "the Materials Project"}, {"formula": "Br2", "share_of_atoms": 0.148}], "energy_above_that_mixture_meV_per_atom": 19}, "structure": {"cell": {"a": 6.433, "b": 6.856, "c": 11.958, "beta": 114.89}, "sites": [["Ag", "4e", 0.3353, 0.1376, 0.834], ["Cu", "2a", 0, 0, 0], ["Br", "4e", 0.099, 0.1939, 0.4344], ["Br", "4e", 0.2249, 0.678, 0.4163], ["Br", "4e", 0.4184, 0.0348, 0.2596]], "relaxed_in": "r²SCAN+U+rVV10 (U = 3 eV on Cu)", "before_relaxation": {"source": "a calculated one from the Alexandria database", "space_group": "P2_1/c", "cell": {"a": 6.841, "b": 7.107, "c": 12.376, "beta": 106.6}, "sites": [["Ag", "4e", 0.3568, 0.1411, 0.8386], ["Cu", "2a", 0, 0, 0], ["Br", "4e", 0.1051, 0.2088, 0.4394], ["Br", "4e", 0.2288, 0.6684, 0.42], ["Br", "4e", 0.4171, 0.0249, 0.269]]}}, "notes_on_the_results": {"notes": ["The states at the Fermi level are averaged over about 0.1 eV. Its bands overlap so little that this average may be what gives it most of them, so they and the Sommerfeld coefficient are only rough.", "Through its 5 Br, Ag shares edges with 1 Ag and 2 Cu, and corners with 2 Ag (Ag–Br–Ag 144°) and 1 Cu. Through its 6 Br, Cu shares edges with 4 Ag, and corners with 2 Ag.", "The crystal's strongest bonds, judged by their lengths, formed layers before its relaxation, and now form a three-dimensional network. A bond that joins them, Ag–Br, has shortened from 3.49 to 3.14 Å.", "Occupations of the d shells' natural orbitals, out of 1 for each spin, with U = 3 eV on Cu: Cu, majority 1.00 × 3, 0.99 × 2 and minority 1.00 × 3, 0.99, 0.57.", "The electrons with a U may settle in several states, and this is the lowest that a search found in this cell.", "Any gap is under 0.05 eV, as the valence and conduction bands touch or nearly do. They are at most 0.02 eV apart.", "The crystal comes out as a metal with its U, which suits insulators: a U favours moments, and an order of charges or orbitals that would open a gap can be missed."]}, "run_times": {"relaxation_and_ground_state": ["The learned potential PET-MAD, first guess at the structure, which DFT may not use (18 atoms): 14 s on 4 vCPUs (AMD EPYC).", "r²SCAN+U+rVV10 single point, 22 runs: from 5 s (18 atoms, 24 k-points, spin-polarised) to 2.0 min (36 atoms, 36 k-points, spin-polarised, light settings) on 16 vCPUs, summing to 15 min.", "r²SCAN+U+rVV10 search for the lowest filling of the orbitals (18 atoms, 9 k-points, spin-polarised, light settings): 5.4 min on 4 vCPUs (Intel Xeon).", "r²SCAN+U+rVV10 search for the lowest filling of the orbitals (36 atoms, 4 k-points, spin-polarised, light settings): 53 s on 16 vCPUs (Intel Xeon).", "r²SCAN+U+rVV10 relaxation, 5 runs (spin-polarised): from 43 s (18 atoms, 80 k-points, 2 steps) to 1.8 min (36 atoms, 40 k-points, 4 steps) on 16 vCPUs (Intel Xeon), summing to 5.9 min.", "r²SCAN+U+rVV10 single point with band energies, 4 runs (36 atoms, 40 k-points, spin-polarised): from 33 s (bands at 9 k-points) to 8.6 min (bands at 138 k-points) on 16 vCPUs, summing to 19 min.", "Together these used 11 vCPU-hours."]}}